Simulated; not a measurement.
{"formula": "LiZn2InS4", "space_group": "I-42m", "property": "Bader charges", "method": {"name": "r²SCAN, with Bader's analysis of the density", "program": "our DFT code", "known_error": "In our tests on over 100 crystals, our DFT code's and VASP's mean charges of an element differed by 0.01 e in the median, and by about 0.3 e at most, in perchlorates, where our DFT code's match a calculation with all the electrons."}, "notes": ["A Bader charge is not an oxidation state: in a salt it's usually smaller, and in an alloy it also counts how the atoms share the space.", "Our own script averages the atoms' charges, and gives any maximum of the density on a bond between two like atoms of a non-metal or metalloid to those atoms.", "The remaining notes are on the crystal's structure and ground state.", "The gap in r²SCAN is typically 20 to 30% too narrow, by our tests."], "structure": {"cell": {"a": 5.501, "c": 11.097}, "sites": [["Li", "2a", 0, 0, 0], ["Zn", "4d", 0, 0.5, 0.25], ["In", "2b", 0, 0, 0.5], ["S", "8i", 0.244, 0.244, 0.1316]], "relaxed_in": "r²SCAN", "starting_structure": "a calculated one, made by putting other elements into a structure from the Materials Project or the Crystallography Open Database and relaxing it with the learned potential PET-OMat"}, "values": {"mean_charges_e": {"Li": 0.88, "Zn": 0.97, "In": 1.35, "S": -1.04}, "mean_basin_volumes_Å3": {"Li": 3.5, "Zn": 13.4, "In": 18.7, "S": 29.7}}, "ground_state": {"method": "r²SCAN", "program": "our DFT code", "energy_above_hull_meV_per_atom": 9, "magnetic_order": "none"}, "run_times": {"this_property": ["Our DFT code, r²SCAN single point with Bader charges (8 atoms, 245 k-points): 13 s on 4 vCPUs (AMD EPYC)."]}}